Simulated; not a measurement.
{"formula": "Si", "crystal": "Si", "space_group": "Fd-3m", "property": "how much a point defect lowers the lattice thermal conductivity", "of": {"defect": "W between the atoms", "charge": 0, "unpaired_electrons": 0, "masses_amu": {"W": 183.8}, "1e20_per_cm3_as_percent_of_the_atoms": 0.2}, "series": ["Defects between the atoms in Si, at a charge of 0, as scatterers of heat", "W between the atoms in Si, at each charge, as a scatterer of heat", "W between the atoms in different crystals, at a charge of 0, as a scatterer of heat"], "method": {"programs": "VASP 6.6.1 for the forces, phono3py 4.13 for three-phonon scattering and the Boltzmann equation, FourPhonon 1.3 for four-phonon scattering, and our own scripts for the sum over the three lowest branches, isotope scattering (by Tamura's formula), relaxations, force constants and T-matrix", "steps": ["The defect's spin and starting structure were taken from a separate search of ours in VASP, among several structures. By that search's energies in r²SCAN, set against HSE06's band edges, this is its stable charge for Fermi levels from 0.42 to 1.14 eV above the valence-band top, in a gap of 1.14 eV.", "It was relaxed in r²SCAN in supercells of 64 and 216 sites, and from r²SCAN's structure in HSE06 and in PBEsol in 64, each at that method's own lattice constants. Since one k-point can distort a defect in the small supercell, r²SCAN relaxed it there with 4 symmetric ones, and the force that one alone then leaves was taken out of the other two methods' relaxations. Its distances and stretching constants are given for the large supercell in r²SCAN, and for the small one in the other two.", "In each of those, force constants were calculated for the guest and its first neighbours, and for any far-moved or spin-bearing atoms and their neighbours, by moves of ±0.02 Å, with symmetry used for equivalent atoms. HSE06 and PBEsol take the change from the small supercell to the large one from r²SCAN. Further out, to about 11 Å, the change in the force constants comes from the defect's strain and the pure crystal's third-order constants.", "Each phonon's rate of scattering is the T-matrix's, which holds to all orders for one defect in an endless crystal (after Mingo and others, 2010). It's averaged over the defect's orientations, multiplied by the concentration, and added to the phonon's other rates. A rate that is given for a frequency is a weighted mean over the phonons within about 12% of it, each scaled to it as the fourth power (or within about 20% and as the square, for the pure crystal's). So near a sharp resonance it can be far from the rate at that very frequency. Mass and bonds interfere, so their separate parts don't add up to the whole. A resonance here is a frequency at which one scattering channel's phase shift rises through an odd multiple of π/2, where that channel scatters as strongly as it can. It may be sharp or very broad, and is counted only if the shift goes on by at least 0.1π before it falls back. The shifts are found with the crystal's spectrum smoothed over about 0.2% of its highest frequency, so a resonance that needs a sharper feature of that spectrum, such as a flat band's edge, isn't counted. In 200 tests on coarser grids of frequencies and wavevectors, 96% gave the same result within 3%. In the others the lowest resonance moved by up to 60%, or was found on only one grid.", "The pure crystal was relaxed in each method, at 0 K and with no thermal expansion. HSE06's was relaxed in r²SCAN with the hybrid's change in the forces and stress added, as found in a supercell of 64 atoms.", "Its harmonic force constants come from moving each atom by ±0.02 Å, in r²SCAN in a supercell of 216 atoms. HSE06's and PBEsol's are those, plus the method's own difference from r²SCAN in 64 atoms. Each supercell has one k-point, away from Γ, and a cutoff of 420 eV.", "Its third- and fourth-order constants were fitted to the forces in small, randomly shaken supercells, in r²SCAN and in PBEsol. HSE06 has no fit of its own. It takes r²SCAN's, with the third order multiplied by 1.02, the ratio of the two methods' cubic forces in one shaken supercell.", "The conductivity is the lattice's alone, with three-phonon, four-phonon and natural isotope scattering, and is a mean over directions unless one is named. Relaxation times were summed over a mesh of 29,791 wavevectors, except in the three lowest branches, which our own script summed over 6,000 distinct ones that crowd towards Γ. There the three- and four-phonon rates are interpolated, with the three-phonon ones near Γ calculated on meshes two and four times as fine. For longer waves than were calculated, both are taken to fall as the square of the frequency. What the full solution of the Boltzmann equation adds to the relaxation times' result was taken from a mesh of 9,261 wavevectors, and the tunnelling between branches was added."], "known_error": "This method missed our pass mark against measurements at 300 K. For 11 impurities that give few free carriers, r²SCAN's added thermal resistivity is typically off by a factor of 1.6, either way, where the mark was 1.5. The worst three are off by 2.5 to 3, and the conductivity itself typically by 22%. Of 21 pairs of their samples that differ clearly, 15 are in the right order. A twelfth impurity gave no result. No interstitial is in that check. The change in the force constants is cut off beyond the nearest atoms, in every method alike. Against r²SCAN's own forces for a frozen sound wave, on ten dopants, that put the bonds' part of the scattering off by about 10% in the middle of the acoustic band, and by a typical factor of 1.5 (2.7 at worst) at the lowest frequencies tested, either way. Against published calculations of 12 defects, r²SCAN's added resistivity is within 40% for nine. For three shallow dopants it's about two to four times smaller than theirs, which we haven't explained."}, "results": {"r²SCAN": {"mean_conductivity_at_300_K_W_per_m_K": {"pure": 159, "1e17 per cm³": 158, "1e18 per cm³": 148, "1e19 per cm³": 106, "1e20 per cm³": 42.9, "1e21 per cm³": 11.4}, "defects_per_cm3_that_lower_it_by": {"a tenth": 1.6e+18, "half": 2.6e+19}, "with_1e20_defects_per_cm3": {"fall_at_300_K_percent": 73, "added_thermal_resistivity_at_300_K_m_K_per_kW": 17, "conductivity_at_300_K_with_part_of_the_scattering_W_per_m_K": {"the change of the bonds alone, as if the guest had no mass": 96.1}, "other_conductivities_W_per_m_K": {"at 200 K": {"pure": 285, "with_defects": 55.2}, "at 400 K": {"pure": 110, "with_defects": 36.4}, "at 600 K": {"pure": 67.1, "with_defects": 28.2}, "with boundaries that limit free paths to 20 nm, at 300 K": {"pure": 17.9, "with_defects": 10.9}, "with boundaries that limit free paths to 100 nm, at 300 K": {"pure": 46.2, "with_defects": 17.7}, "with boundaries that limit free paths to 1000 nm, at 300 K": {"pure": 95.0, "with_defects": 24.6}}, "below_which_half_of_the_heat_is_carried_by_relaxation_times_at_300_K": {"frequency_THz": {"pure": 3.1}, "free_path_nm": {"pure": 370}}, "mean_scattering_rates_of_phonons_at_300_K_per_ns": {"1 THz": {"by_the_defects": 1.3, "by_their_bonds_alone": 0.028, "in_the_pure_crystal": 0.95}, "1.5 THz": {"by_the_defects": 8.9, "by_their_bonds_alone": 0.18, "in_the_pure_crystal": 2.5}, "2 THz": {"by_the_defects": 42, "by_their_bonds_alone": 0.78, "in_the_pure_crystal": 5.5}, "3 THz": {"by_the_defects": 290, "by_their_bonds_alone": 19, "in_the_pure_crystal": 14}, "4 THz": {"by_the_defects": 230, "by_their_bonds_alone": 140, "in_the_pure_crystal": 41}, "6 THz": {"by_the_defects": 200, "by_their_bonds_alone": 150, "in_the_pure_crystal": 53}}}, "lowest_resonance": {"frequency_THz": 5.5}, "the_guest's_neighbours": [{"to": "4 Si", "distance_Å": 2.44, "stretching_constant_eV_per_Å2": 6.9}, {"to": "6 Si", "distance_Å": 2.75, "stretching_constant_eV_per_Å2": 2.9}], "principal_stiffnesses_against_moving_that_atom_alone_eV_per_Å2": {"W": [17.3, 17.3, 17.3]}}, "HSE06": {"mean_conductivity_at_300_K_W_per_m_K": {"pure": 167, "1e17 per cm³": 166, "1e18 per cm³": 156, "1e19 per cm³": 110, "1e20 per cm³": 44.1, "1e21 per cm³": 11.7}, "defects_per_cm3_that_lower_it_by": {"a tenth": 1.5e+18, "half": 2.4e+19}, "with_1e20_defects_per_cm3": {"fall_at_300_K_percent": 74, "added_thermal_resistivity_at_300_K_m_K_per_kW": 17, "conductivity_at_300_K_with_part_of_the_scattering_W_per_m_K": {"the change of the bonds alone, as if the guest had no mass": 99.3}, "other_conductivities_W_per_m_K": {"at 200 K": {"pure": 302, "with_defects": 56.9}, "at 400 K": {"pure": 116, "with_defects": 37.4}, "at 600 K": {"pure": 70.9, "with_defects": 29.1}, "with boundaries that limit free paths to 20 nm, at 300 K": {"pure": 18.1, "with_defects": 10.9}, "with boundaries that limit free paths to 100 nm, at 300 K": {"pure": 46.6, "with_defects": 17.7}, "with boundaries that limit free paths to 1000 nm, at 300 K": {"pure": 97.0, "with_defects": 24.5}}, "below_which_half_of_the_heat_is_carried_by_relaxation_times_at_300_K": {"frequency_THz": {"pure": 3.0}, "free_path_nm": {"pure": 440}}, "mean_scattering_rates_of_phonons_at_300_K_per_ns": {"1 THz": {"by_the_defects": 1.3, "by_their_bonds_alone": 0.034, "in_the_pure_crystal": 0.88}, "1.5 THz": {"by_the_defects": 8.8, "by_their_bonds_alone": 0.21, "in_the_pure_crystal": 2.3}, "2 THz": {"by_the_defects": 42, "by_their_bonds_alone": 0.96, "in_the_pure_crystal": 5.0}, "3 THz": {"by_the_defects": 300, "by_their_bonds_alone": 27, "in_the_pure_crystal": 13}, "4 THz": {"by_the_defects": 240, "by_their_bonds_alone": 160, "in_the_pure_crystal": 39}, "6 THz": {"by_the_defects": 210, "by_their_bonds_alone": 160, "in_the_pure_crystal": 56}}}, "lowest_resonance": {"frequency_THz": 5.5}, "the_guest's_neighbours": [{"to": "4 Si", "distance_Å": 2.44, "stretching_constant_eV_per_Å2": 6.7}, {"to": "6 Si", "distance_Å": 2.74, "stretching_constant_eV_per_Å2": 3.1}], "principal_stiffnesses_against_moving_that_atom_alone_eV_per_Å2": {"W": [17.6, 17.6, 17.6]}}, "PBEsol": {"mean_conductivity_at_300_K_W_per_m_K": {"pure": 127, "1e17 per cm³": 126, "1e18 per cm³": 119, "1e19 per cm³": 86.7, "1e20 per cm³": 37.1, "1e21 per cm³": 10.3}, "defects_per_cm3_that_lower_it_by": {"a tenth": 1.7e+18, "half": 2.8e+19}, "with_1e20_defects_per_cm3": {"fall_at_300_K_percent": 71, "added_thermal_resistivity_at_300_K_m_K_per_kW": 19, "conductivity_at_300_K_with_part_of_the_scattering_W_per_m_K": {"the change of the bonds alone, as if the guest had no mass": 81.6}, "other_conductivities_W_per_m_K": {"at 200 K": {"pure": 231, "with_defects": 48.4}, "at 400 K": {"pure": 87.3, "with_defects": 30.9}, "at 600 K": {"pure": 52.9, "with_defects": 23.5}, "with boundaries that limit free paths to 20 nm, at 300 K": {"pure": 15.3, "with_defects": 9.39}, "with boundaries that limit free paths to 100 nm, at 300 K": {"pure": 36.2, "with_defects": 14.8}, "with boundaries that limit free paths to 1000 nm, at 300 K": {"pure": 73.1, "with_defects": 20.6}}, "below_which_half_of_the_heat_is_carried_by_relaxation_times_at_300_K": {"frequency_THz": {"pure": 2.6}, "free_path_nm": {"pure": 540}}, "mean_scattering_rates_of_phonons_at_300_K_per_ns": {"1 THz": {"by_the_defects": 1.7, "by_their_bonds_alone": 0.031, "in_the_pure_crystal": 1.1}, "1.5 THz": {"by_the_defects": 11, "by_their_bonds_alone": 0.21, "in_the_pure_crystal": 2.8}, "2 THz": {"by_the_defects": 56, "by_their_bonds_alone": 1.2, "in_the_pure_crystal": 6.3}, "3 THz": {"by_the_defects": 260, "by_their_bonds_alone": 110, "in_the_pure_crystal": 21}, "4 THz": {"by_the_defects": 190, "by_their_bonds_alone": 140, "in_the_pure_crystal": 66}, "6 THz": {"by_the_defects": 190, "by_their_bonds_alone": 170, "in_the_pure_crystal": 84}}}, "lowest_resonance": {"frequency_THz": 5.2}, "the_guest's_neighbours": [{"to": "4 Si", "distance_Å": 2.45, "stretching_constant_eV_per_Å2": 6.7}, {"to": "6 Si", "distance_Å": 2.73, "stretching_constant_eV_per_Å2": 2.8}], "principal_stiffnesses_against_moving_that_atom_alone_eV_per_Å2": {"W": [16.4, 16.4, 16.4]}}}, "agreement": "At 300 K, 1e20 of these defects per cm³ lower the mean conductivity by 73% in r²SCAN, 74% in HSE06 and 71% in PBEsol. So the methods agree closely on the added resistivity, whose largest value is 1.15 times the smallest. The lowest resonance is at 5.5 THz in r²SCAN, 5.5 THz in HSE06 and 5.2 THz in PBEsol.", "structure": {"host": {"cell_in_Å": {"r²SCAN": {"a": 5.44}, "HSE06": {"a": 5.432}, "PBEsol": {"a": 5.436}}, "sites_in_r²SCAN": [["Si", "8a", 0.125, 0.125, 0.125]], "origin_choice": 2, "starting_structure": "a measured one from the Crystallography Open Database"}, "the_guest's_place_in_r²SCAN_as_fractions_of_the_cell": [0.625, 0.125, 0.125], "nearby_atoms_in_r²SCAN_in_Å_from_the_guest_with_x_along_a_and_y_in_the_plane_of_a_and_b": [["W", 0.0, 0.0, 0.0], ["Si", 1.41, 1.41, 1.41], ["Si", 1.41, -1.41, -1.41], ["Si", -1.41, -1.41, 1.41], ["Si", -1.41, 1.41, -1.41], ["Si", 2.75, 0.0, 0.0], ["Si", 0.0, -2.75, 0.0], ["Si", 0.0, 0.0, 2.75], ["Si", 0.0, 0.0, -2.75], ["Si", 0.0, 2.75, 0.0], ["Si", -2.75, 0.0, 0.0]]}, "notes": {"on all the methods": ["These values are for this defect alone, spread at random, with no clusters or precipitates. The higher concentrations may be far more than the crystal can dissolve.", "Spin–orbit coupling is left out.", "In r²SCAN, the added resistivity at 1e20 per cm³ changes by 2.8% without the finest mesh of wavevectors, by relaxation times.", "In the small supercell, one k-point leaves a force of up to 0.21 eV/Å in r²SCAN on the structure that was relaxed with several. So the defect feels its periodic images strongly there, and the other methods' differences from r²SCAN are less sure.", "The pure crystal's own force constants and scattering rates were calculated once beforehand, in 83 core-hours, which the runs below leave out."], "on r²SCAN": ["Left free, it lost some of the symmetry of r²SCAN's structure in the small supercell, but gained only 1 meV by that. The single k-point lacks that symmetry too and is the likely cause, so it was relaxed again with the symmetry held, and that is the structure used."]}, "run_times": ["r²SCAN relaxation in VASP, 3 runs (65 to 217 atoms): 366 to 872 s each on 32 vCPUs (AMD EPYC).", "r²SCAN relaxation in VASP (65 atoms): 42 s on 16 vCPUs (Intel Xeon).", "r²SCAN force constants in VASP (65 atoms): 422 s on 16 vCPUs (Intel Xeon).", "the change in the force constants, and the supercell's stability, 4 runs: 1 to 3 s each on 4 vCPUs (Intel Xeon).", "r²SCAN force constants in VASP, 3 runs (217 atoms): 1,078 to 1,748 s each on 32 vCPUs (AMD EPYC).", "the T-matrix, and the Boltzmann equation in phono3py, 3 runs: 244 to 417 s each on 16 vCPUs (AMD EPYC).", "the scattering's phase shifts, for any resonances, 3 runs: 54 to 70 s each on 16 vCPUs (AMD EPYC).", "HSE06 relaxation in VASP (65 atoms): 262 s on 16 vCPUs (AMD EPYC).", "HSE06 force constants in VASP (65 atoms): 1,846 s on 16 vCPUs (AMD EPYC).", "PBEsol relaxation in VASP (65 atoms): 74 s on 16 vCPUs (Intel Xeon).", "PBEsol force constants in VASP (65 atoms): 280 s on 16 vCPUs (AMD EPYC)."]}